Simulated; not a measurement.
{"formula": "YFe4P2", "space_group": "P4_2/mnm", "property": "magnetocrystalline anisotropy and orbital moments", "method": {"name": "r²SCAN with spin–orbit coupling, in the projected form, by second variation, summed by tetrahedra, without the spins' canting", "program": "dft", "known_error": "On 20 ferromagnetic metals in our tests, given their measured structures and orders, it had the measured easy direction for 16 and the anisotropy constant within a factor of two for 10, but another order can reverse its sign. r²SCAN has no unique form for spins that can tilt. On 60 random magnets with small cells, in the DFT code but with smearing, older PAW data and coarser k-meshes, the spin–orbit part in its multicollinear form, which we trust less, differed from the projected form's by a median of 21%, and had the other sign for 6."}, "notes": ["The anisotropy is for 0 K, and includes the dipolar energy. We haven't tested the orbital moments against measurements.", "The remaining notes are on the crystal's structure and ground state.", "r²SCAN puts the magnetic metals Cr, Fe and Co too low in energy beside many of their compounds, so one that has been made can seem unstable, most of all where that element is among its competing phases.", "r²SCAN can give a metal moments that are too large, or that the real one lacks, and can choose the wrong order."], "caution": "Some of these results are doubtful; see the notes after them.", "values": {"anisotropy_constant_MJ_per_m3": -0.066, "anisotropy_energy_meV_per_magnetic_atom": -0.01, "easy_plane_at_right_angles_to": "c", "direction_is_clear_of_the_k_point_error": false, "spin_magnetisation_T": 1.24, "orbital_moments_μB": {"spins along c": {"Y": -0.016, "Fe": 0.065, "P": 0.002}, "spins along a": {"Y": -0.015, "Fe": 0.065, "P": 0.002}}}, "structure": {"cell": {"a": 7.343, "c": 3.604}, "sites": [["Y", "2a", 0, 0, 0], ["Fe", "8i", 0.1583, 0.5838, 0], ["P", "4f", 0.2852, 0.2852, 0]], "relaxed_in": "r²SCAN", "starting_structure": "a calculated one, made by putting other elements into a structure from the Materials Project or the Crystallography Open Database and relaxing it with the learned potential PET-OMat"}, "ground_state": {"method": "r²SCAN", "program": "dft", "energy_above_hull_meV_per_atom": 40, "magnetic_order": "ferromagnetic"}, "notes_on_the_results": {"notes": ["Spin–orbit coupling is added to the collinear state by second variation. In r²SCAN the spin moments within atomic spheres are Y −0.13, Fe 2.71 μB.", "The spins come out lying in the plane at right angles to c. Along c they cost 0.0100 meV per magnetic atom more, so K = −0.066 MJ/m³, to within about 0.034 from the k-points and how they are summed. K is too near its error, so which direction is easier isn't settled.", "In meV per magnetic atom, the energy along a less that along c is made of −0.0303 from spin–orbit coupling in second variation with smearing, +0.0033 from removing the smearing and +0.0170 from the dipolar fields between the atoms (without a sample's shape). Half the change in each element's spin–orbit energy is Y −0.0049, Fe −0.0279, P +0.0036. That splits what two elements cause together equally between them, and would add up to the first part if second order were exact.", "Orbital moments are means over a site's atoms, projected on orthogonalised (Löwdin) atomic orbitals, in second variation, and positive where parallel to the atom's spin.", "The anisotropy field 2|K|/M would be 0.134 T, but no field, magnetic hardness or energy product is given as a value, since K's sign isn't settled.", "The dipolar part is summed over the spin density of the run without spin–orbit coupling. It leaves out each atom's field on itself, taking an atom to be all the points that lie nearest to it. With touching spheres as the atoms, it would be +0.0183 meV per magnetic atom, in place of +0.0170.", "In its projected form, r²SCAN sees the spin density only along the direction that is being tested, so a tilt of the spins away from that direction has no exchange field. Symmetry lets the spins cant when they lie along some of these directions. The projected form leaves out the energy of that canting, which can exceed the whole anisotropy, and reverse its sign.", "The finest k-mesh has 2,000 points. The directions' energies are summed on it by tetrahedra, which have no smearing but converge more slowly with the k-mesh. The density, the spin and orbital moments and the elements' shares have a Gaussian smearing of 0.1 eV. The PAW data and the cutoff, of 561 eV, are the defaults of the DFT code."]}, "run_times": {"this_property": ["r²SCAN single point (14 atoms, 250 k-points, spin-polarised): 58 s on 4 vCPUs (Intel Xeon).", "NumPy and SciPy, dipolar sum over the spin density: 20 s on 4 vCPUs (Intel Xeon).", "r²SCAN single point with force-theorem magnetic anisotropy, continued from the converged state (14 atoms, 250 k-points, 2,000-point k-mesh for the non-self-consistent bands, spin-polarised): 11 min on 4 vCPUs (Intel Xeon).", "Together these used 48 vCPU-minutes."]}}